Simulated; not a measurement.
{"formula": "Ni9Al2Sn", "space_group": "P4/mmm", "property": "plasma frequency and Fermi velocity", "method": {"name": "r²SCAN", "program": "The DFT code and BoltzTraP2 26.3.1", "known_error": "In our tests on 28 metals, its plasma frequencies missed the measured ones by 13% in the median and were mostly too high, most of all in the magnets Fe and FeSn, at 1.7 and 2.6 times the measured."}, "notes": ["BoltzTraP2 interpolated the bands from 355 irreducible k-points. The sums over the Fermi surface are at 300 K, without spin–orbit coupling. The plasma frequency is Drude's, unscreened. All electrons are taken to have one mean free path λ, which isn't calculated. Correlations that make electrons heavier are left out.", "These are the figures of the magnetic order that is given, and can change much with that order."], "caution": "The crystal's structure or ground state is in some doubt; see the notes after the results.", "structure": {"cell": {"a": 3.595, "c": 10.68}, "sites": [["Ni", "1a", 0, 0, 0], ["Ni", "2e", 0, 0.5, 0.5], ["Ni", "2g", 0, 0, 0.3385], ["Ni", "4i", 0, 0.5, 0.1787], ["Al", "2h", 0.5, 0.5, 0.3392], ["Sn", "1c", 0.5, 0.5, 0]], "relaxed_in": "r²SCAN", "starting_structure": "a calculated one from the Alexandria database"}, "values": {"plasma_frequency_eV": 3.17, "rms_fermi_velocity_1e5_m_per_s": 2.73, "resistivity_times_mean_free_path_1e-16_ohm_m2": 17.0, "lowest_plasma_frequency_eV": 2.84, "highest_plasma_frequency_eV": 3.32, "resistivity_times_mean_free_path_along_best_axis_1e-16_ohm_m2": 15.8, "resistivity_times_mean_free_path_along_worst_axis_1e-16_ohm_m2": 19.9, "spin_polarisation_of_current_percent": 16}, "ground_state": {"method": "r²SCAN", "program": "dft", "energy_above_hull_meV_per_atom": 11, "magnetic_order": "ferromagnetic", "kind_of_order_is_decided_in_this_method": false}, "notes_on_the_results": {"notes": ["The plasma frequency is 3.32 eV in the ab plane and 2.84 along c, with a root mean square of 3.17.", "The resistivity times λ is 15.8 × 10⁻¹⁶ Ω m² in the ab plane and 19.9 along c, with a harmonic mean of 17.0.", "The mean plasma frequency is 2.41 eV for the majority spin and 2.05 eV for the minority spin, which add in squares. In these sums the two spins have 0.10 and 0.49 states per eV and atom, with root-mean-square velocities of 5.04 and 1.94 × 10⁵ m/s. With one relaxation time, the current's spin polarisation is 16%, in favour of the majority spin.", "The remaining notes are on the crystal's structure and ground state.", "The magnetic order is undecided, since the lowest states are too close to rank with confidence. DFT often gives a metal weak moments that the real one lacks, so this one's may not be real."]}, "run_times": {"this_property": ["r²SCAN single point with band energies, 5 runs (12 atoms, 784 k-points, spin-polarised): from 21 s (bands at 60 k-points) to 45 s (bands at 320 k-points) on 16 vCPUs (AMD EPYC), summing to 2.6 min.", "BoltzTraP2, band interpolation and Boltzmann transport, 3 runs (12 atoms): from 8 s (23 bands, 60 irreducible k-points) to 8 s (25 bands, 355 irreducible k-points) on 4 vCPUs (Intel Xeon), summing to 24 s.", "Together these used 43 vCPU-minutes."]}}